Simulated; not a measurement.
{"step": "HCHO* → CH2* + O*", "covered_by": "acac*, 4 in the cell, or 2.5 a nm²", "abbreviations": {"acac": "acetylacetonate, C5H7O2"}, "face": "Ru(0001)", "about": "Part of a network of reactions for the thermal atomic layer deposition of Ru on itself. The slab was cut from the crystal at rev-vdW-DF2's lattice (a = 2.711, c = 4.276 Å), and is 6.4 Å thick, with its lowest 50% of atoms held. In rev-vdW-DF2's tests of this slab with Cl, CO and an adatom, a finer k-mesh than the energies' moved an energy of adsorption by up to 0.01 eV (0.5%), a wider cell (where the site was the same) by 0.01 eV (0.6%), and more held layers by 0.07 eV (3.3%), where the percentages are of those energies' mean size.", "method": "Plane-wave PAW DFT in our DFT code. rev-vdW-DF2 made the structures and vibrations, from starts that learned potentials proposed, and r²SCAN+rVV10, optB88-vdW and RPBE are single points on those structures. optB88-vdW is close kin to rev-vdW-DF2, so their agreement shows little. RPBE has no dispersion, so it binds large fragments too weakly, to the slab and to each other. A star marks what is adsorbed. Energies are electronic, with no zero-point energy unless they say so. PET-MAD ran with D3 dispersion. The slab is Ru100, with its lowest 50 atoms held, in a cell of 1.59 nm² by 25 Å, with a dipole correction. Its k-mesh is 2×2 shifted for structures and 3×3 shifted for energies, which are extrapolated from a Gaussian smearing of 0.2 eV. Each energy had a search for lower electronic states. rev-vdW-DF2's also tested for a magnet, and the other methods have spin only where it found one. In a bond or a structure the slab's atoms are marked (s) and the layer's (l), and z is from the slab's highest atom under the layer alone. Atoms count as bonded within 1.22 times the sum of their covalent radii plus 0.1 Å, and hollows of different stacking aren't told apart. Wavenumbers are with the slab held still, so by the reduced mass the stretch of a bond to one of its atoms is too low, by up to about half where that atom is much the lighter. The layer is held still too, so the stretch of a heavy atom's bond to one of its light atoms can be several times too low. The layer's copies are spectators, and whatever the equation names is added to them. Every structure has that same count, which stay whole on the slab but are arranged anew, and its energy is taken against the layer alone, as its own search arranged it, which needn't be the lowest way. What is added can squeeze the spectators into the rest of a small cell, which can cost more than on a wide face at this coverage. Only a metal atom that is added, bare or in a complex, may bond to spectators, and not if one of its ligands is their like. Any other bond to one counts as another species, and so as another step. Whether such a layer would form, or last at a process's temperature, isn't tested here. Each reactant and product is at its lowest found, in a cell of its own with the whole layer.", "the_layer_alone_in_rev-vdW-DF2": {"copies_by_their_bonds": {"C to 1 Ru (×2); O to 1 Ru (×2)": 2, "C to 1 Ru (×3); O to 1 Ru; O to 2 Ru": 1, "C to 1 Ru; H to 1 Ru (×2); O to 1 Ru (×2)": 1}}, "search": "The learned potential PET-MAD began 18 scans and 40 guesses with the bonds half made, tried tops in 112 further arrangements of the spectators, and refined the lowest. DFT tried 3 of its lowest paths, and a lower one may exist. Moves between sites, of the spectators too, are taken to be faster than the step.", "known_errors": ["Against 15 barriers of small molecules on Ru, Rh, Ir and NiAl, derived from measurements (three are those of functionals that match molecular beams, one of them RPBE), the mean absolute error was 0.41 eV (46% of the mean size) in rev-vdW-DF2, 0.50 (55%) in r²SCAN+rVV10, 0.35 (39%) in optB88-vdW and 0.16 (18%) in RPBE. On average rev-vdW-DF2 put the 7 from the gas 0.56 eV (77%) too low, the 5 splittings on the surface 0.29 eV (31%) too low and the 3 recombinations 0.28 eV (22%) too high. In rev-vdW-DF2, 29 differences between them of over 0.2 eV (0.87 on average) were 58% off, and 86% had the right sign. So rev-vdW-DF2 missed our pass mark (0.2 eV and 25%, with differences under 50% off and 85% right in sign). RPBE met it. Trends between faces are barely tested. No measured case had a halogen, a precursor or a large ligand, or was on Mo or a silicide.", "That check is of clean faces. Among spectators only two values were checked, water's binding among O on Ru and CO's barrier to burning among O on Rh (with 0.44 of a layer, against the measured 0.5), and the mean absolute error was 0.18 eV (20% of the mean size) in rev-vdW-DF2, 0.33 (37%) in r²SCAN+rVV10, 0.18 (21%) in optB88-vdW and 0.27 (30%) in RPBE. These are too few for a pass.", "A lower arrangement may exist. A fragment that is no step's reactant has seldom had such a start.", "Of 161 random states and tops on covered faces, a search twice as long from another seed found one lower by over 0.1 eV for 29 (18%), by 1.12 eV at most, and only a higher one for 25. It found one for 1 of the 2 that had none.", "In 14 random cases with no spin in the narrower cells, VASP's r²SCAN+rVV10 gave the saddles' heights over their two ends within 0.008 eV of this program's on average (1.0% of their mean size), and 0.04 eV at worst."], "outcome": "The top is a saddle that was converged on DFT's forces, with a negative curvature along its mode. DFT relaxations from its two sides gave the structures before and after it. Those could stop at 0.05 eV/Å, so either may be a shelf and no true minimum.", "top_above_the_reactants_eV": {"covered": {"rev-vdW-DF2": 0.94, "r²SCAN+rVV10": 0.96, "optB88-vdW": 1.04, "RPBE": 0.94, "range": "0.10 eV, 10% of their mean size (0.10 eV without RPBE)"}, "clean": {"rev-vdW-DF2": 0.83, "r²SCAN+rVV10": 0.89, "optB88-vdW": 0.82, "RPBE": 0.85}}, "top_above_the_free_molecule_eV": {"covered": {"rev-vdW-DF2": -0.4, "r²SCAN+rVV10": -0.54, "optB88-vdW": -0.24, "RPBE": 0.75, "range": "1.29 eV, 267% of their mean size (0.30 eV without RPBE)", "signs": "differ, but only by RPBE's"}, "clean": {"rev-vdW-DF2": -0.56, "r²SCAN+rVV10": -0.72, "optB88-vdW": -0.54, "RPBE": 0.26}}, "top_above_the_products_eV": {"covered": {"rev-vdW-DF2": 1.89, "r²SCAN+rVV10": 2.06, "optB88-vdW": 2.0, "RPBE": 1.95, "range": "0.17 eV, 9% of their mean size (0.17 eV without RPBE)"}, "clean": {"rev-vdW-DF2": 2.01, "r²SCAN+rVV10": 2.24, "optB88-vdW": 1.9, "RPBE": 1.87}}, "reaction_energy_eV": {"covered": {"rev-vdW-DF2": -0.95, "r²SCAN+rVV10": -1.1, "optB88-vdW": -0.97, "RPBE": -1.01, "range": "0.15 eV, 15% of their mean size (0.15 eV without RPBE)", "signs": "agree"}, "clean": {"rev-vdW-DF2": -1.17, "r²SCAN+rVV10": -1.35, "optB88-vdW": -1.08, "RPBE": -1.02}}, "rise_of_the_top_from_the_clean_face_eV": {"rev-vdW-DF2": 0.16, "r²SCAN+rVV10": 0.18, "optB88-vdW": 0.31, "RPBE": 0.5, "range": "0.34 eV, 118% of their mean size (0.15 eV without RPBE)", "signs": "agree"}, "rates": {"about": "By transition-state theory, at kT/h over the highest in free energy of the top and the two sides, with no tunnelling, diffusion or count of equivalent paths. Where two fragments meet, a constant is per site, and is to be multiplied by both coverages. The adsorbate's atoms vibrate harmonically on a rigid slab, with imaginary modes and those under 50 cm⁻¹ raised to that, which understates the entropy of what is loosely bound. They leave out the layer's own vibrations and the entropy of its arrangements.", "°C": [200, 300, 400], "forward": {"rev-vdW-DF2_zero_point_change_to_the_top_eV": -0.1, "rev-vdW-DF2_prefactor_over_the_top_at_300_°C_per_s": "9.1e+12", "log10_rate_constant_per_s": {"rev-vdW-DF2": [4.0, 5.6, 6.7], "r²SCAN+rVV10": [3.7, 5.4, 6.6], "optB88-vdW": [3.0, 4.8, 6.0], "RPBE": [4.0, 5.6, 6.8], "range": [1.0, 0.8, 0.8], "range_without_RPBE": [1.0, 0.8, 0.7]}}, "backward": {"rev-vdW-DF2_zero_point_change_to_the_top_eV": 0.0, "rev-vdW-DF2_prefactor_over_the_top_at_300_°C_per_s": "1.2e+13", "log10_rate_constant_per_s": {"rev-vdW-DF2": [-7.1, -3.6, -1.1], "r²SCAN+rVV10": [-9.0, -5.1, -2.4], "optB88-vdW": [-8.4, -4.6, -1.9], "RPBE": [-7.8, -4.1, -1.5], "range": [1.9, 1.5, 1.3], "range_without_RPBE": [1.9, 1.5, 1.3]}}, "from_the_gas": {"about": "Of an ideal gas that is trapped at every collision, and then either leaves or takes this step, on 15 sites a nm². It assumes a free way to where the path begins, which may be a ready hole in the layer, so the real chance may be orders of magnitude lower.", "collisions_per_site_and_s_at_10_Pa": [15000.0, 13000.0, 12000.0], "log10_chance_per_collision_if_the_way_in_is_free": {"rev-vdW-DF2": [-0.2, -0.7, -1.0], "r²SCAN+rVV10": [0.0, -0.1, -0.3], "optB88-vdW": [-1.6, -2.0, -2.2], "RPBE": [-12.2, -10.7, -9.6], "range": [12.2, 10.6, 9.3], "range_without_RPBE": [1.6, 1.9, 1.9]}}}, "in_rev-vdW-DF2": {"apart": {"HCHO*": "C to 1 Ru; O to 2 Ru", "CH2*": "C to 3 Ru; H to 1 Ru", "O*": "O to 3 Ru"}, "along_the_path": {"before": {"eV_against_the_top_on_the_structures_mesh": -0.63, "parting_C1–O4_Å": 1.37, "bonded": "C to 2 Ru; H to 1 Ru; O to 2 Ru"}, "top": {"eV_against_the_top_on_the_structures_mesh": 0.0, "parting_C1–O4_Å": 1.82, "bonded": "C to 2 Ru; H to 1 Ru; O to 2 Ru"}, "after": {"eV_against_the_top_on_the_structures_mesh": -1.69, "parting_C1–O4_Å": 2.88, "bonded": "C to 3 Ru; H to 1 Ru; O to 3 Ru"}}, "at_the_top": {"bonds_to_the_slab_Å": {"C1–Ru(s)": [2.05, 2.19], "H2–Ru(s)": [1.99], "O4–Ru(s)": [2.05, 2.14]}, "own_bonds_Å": {"C1–H2": 1.14, "C1–H3": 1.1}, "bader_charge_e": -0.91, "bader_charges_e": {"C1": -0.22, "H2": 0.04, "H3": 0.08, "O4": -0.81}, "work_function_eV": {"the_layer_alone": 3.63, "with_it": 3.63}, "wavenumbers_cm-1": "585i 180 244 298 468 482 573 778 906 1319 2541 2998", "to_the_nearest_spectators_Å": ["O4–H(l) 2.39", "O4–H(l) 2.42", "H2–H(l) 2.49"], "structure_Å": "C1 0.00 0.00 1.49; H2 -0.90 -0.63 1.79; H3 0.68 0.07 2.35; O4 -0.93 1.56 1.49; Ru(s) 0.35 1.27 -0.08; Ru(s) -0.96 -1.10 -0.13; Ru(s) -2.28 1.28 -0.14; H(l) -2.44 0.51 3.03; H(l) -0.77 3.06 3.40; H(l) -0.10 -2.99 1.80"}}, "notes": ["Some of the clean face's values are from a cell of another width."], "doubts": ["The barrier to getting through the layer from the gas has no estimate here, and may be what limits this step."], "run_times": ["a search for a fragment's layers with the learned potential PET-MAD (226 atoms): 8,138 s on 16 vCPUs (AMD EPYC).", "anneals by molecular dynamics, and relaxations with a learned potential, and not DFT (156 atoms): 108 s on one shared H100.", "relaxations with a learned potential, and not DFT (156 atoms): 3 s on one shared H100.", "rev-vdW-DF2 relaxation of a slab in our DFT code, 4 runs (156 atoms): 301 to 1,219 s each on 16 vCPUs (AMD EPYC).", "a run of our DFT code that needed more memory (156 atoms): 382 s on 16 vCPUs (AMD EPYC).", "rev-vdW-DF2 single point on a slab in our DFT code, with a search for lower electronic states (156 atoms): 546 s on 32 vCPUs (AMD EPYC).", "a search for a fragment's poses with the learned potential PET-MAD (104 atoms): 192 s on 16 vCPUs (AMD EPYC).", "a search for a step's saddles with the learned potential PET-MAD, 2 runs (104 to 160 atoms): 784 to 2,231 s each on 16 vCPUs (AMD EPYC, Intel Xeon).", "a search for a fragment's poses among spectators with the learned potential PET-MAD (160 atoms): 909 s on 16 vCPUs (AMD EPYC).", "rev-vdW-DF2 search for a saddle and its ends in our DFT code, with the learned potential PET-MAD choosing the steps (160 atoms): 2,979 s on 16 vCPUs (Intel Xeon).", "rev-vdW-DF2 single point on a slab in our DFT code, with a search for lower electronic states, 3 runs (156 to 160 atoms): 96 to 1,375 s each on 16 vCPUs (AMD EPYC, Intel Xeon).", "r²SCAN+rVV10 single point on a slab in our DFT code, with a search for lower electronic states, 2 runs (156 to 160 atoms): 575 to 739 s each on 16 vCPUs (AMD EPYC, Intel Xeon).", "optB88-vdW single point on a slab in our DFT code, with a search for lower electronic states, 2 runs (156 to 160 atoms): 174 to 206 s each on 16 vCPUs (AMD EPYC, Intel Xeon).", "RPBE single point on a slab in our DFT code, with a search for lower electronic states, 2 runs (156 to 160 atoms): 137 to 143 s each on 16 vCPUs (AMD EPYC).", "rev-vdW-DF2 force constants of an adsorbate by finite differences in our DFT code (160 atoms): 1,223 s on 16 vCPUs (Intel Xeon)."]}